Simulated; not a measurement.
{"formula": "LuMn2", "space_group": "Cmcm", "property": "plasma frequency and Fermi velocity", "method": {"name": "r²SCAN", "program": "The DFT code and BoltzTraP2 26.3.1", "known_error": "In our tests on 28 metals, its plasma frequencies missed the measured ones by 13% in the median and were mostly too high, most of all in the magnets Fe and FeSn, at 1.7 and 2.6 times the measured."}, "notes": ["BoltzTraP2 interpolated the bands from 1099 irreducible k-points. The sums over the Fermi surface are at 300 K, without spin–orbit coupling. The plasma frequency is Drude's, unscreened. All electrons are taken to have one mean free path λ, which isn't calculated. Correlations that make electrons heavier are left out.", "These are the figures of the magnetic order that is given, and can change much with that order.", "The remaining notes are on the crystal's structure and ground state.", "r²SCAN can give a metal moments that are too large, or that the real one lacks, and can choose the wrong order.", "r²SCAN's large moments on Mn made several metals' volumes over 5% too large in our tests."], "caution": "The crystal's structure or ground state is in some doubt; see the notes after the results.", "structure": {"cell": {"a": 5.422, "b": 9.24, "c": 8.752}, "sites": [["Lu", "8f", 0, 0.33, 0.0635], ["Mn", "4a", 0, 0, 0], ["Mn", "4c", 0, 0.8156, 0.25], ["Mn", "8g", 0.2494, 0.0704, 0.25]], "relaxed_in": "r²SCAN", "starting_structure": "a calculated one from the Materials Project"}, "values": {"plasma_frequency_eV": 2.53, "rms_fermi_velocity_1e5_m_per_s": 2.51, "resistivity_times_mean_free_path_1e-16_ohm_m2": 20.6, "lowest_plasma_frequency_eV": 1.83, "highest_plasma_frequency_eV": 3.52, "resistivity_times_mean_free_path_along_best_axis_1e-16_ohm_m2": 11.4, "resistivity_times_mean_free_path_along_worst_axis_1e-16_ohm_m2": 34.6, "spin_polarisation_of_current_percent": 47}, "ground_state": {"method": "r²SCAN", "program": "dft", "energy_above_hull_meV_per_atom": 15, "magnetic_order": "ferrimagnetic"}, "notes_on_the_results": {"notes": ["The plasma frequency is 3.52 eV along a, 1.86 along c and 1.83 along b, with a root mean square of 2.53.", "The resistivity times λ is 11.4 × 10⁻¹⁶ Ω m² along a, 34.5 along c and 34.6 along b, with a harmonic mean of 20.6.", "The mean plasma frequency is 2.16 eV for the majority spin and 1.31 eV for the minority spin, which add in squares. In these sums the two spins have 0.48 and 0.23 states per eV and atom, with root-mean-square velocities of 2.62 and 2.26 × 10⁵ m/s. With one relaxation time, the current's spin polarisation is 47%, in favour of the majority spin.", "The remaining notes are on the crystal's structure and ground state.", "The crystal's relaxation began in space group P6_3/mmc with 12 atoms in the primitive cell, and didn't keep that symmetry.", "The crystal lies 15 meV per atom above another structure of this formula, one built by analogy with a form of LuFe₂, in space group Fd-3m.", "Its opposed Mn moments are equal, as in an antiferromagnet, and it counts as ferrimagnetic only because no symmetry relates their sites.", "A non-collinear magnetic order, of which none was calculated, is likely to be lower."]}, "run_times": {"this_property": ["r²SCAN single point with band energies, 11 runs (12 atoms, 600 k-points, spin-polarised): from 41 s (bands at 78 k-points) to 79 s (bands at 320 k-points) on 16 vCPUs (AMD EPYC), summing to 11 min.", "BoltzTraP2, band interpolation and Boltzmann transport, 4 runs (12 atoms, 23 bands): from 5 s (78 irreducible k-points) to 14 s (1,099 irreducible k-points) on 4 vCPUs (AMD EPYC), summing to 31 s.", "Together these used 2.9 vCPU-hours."]}}